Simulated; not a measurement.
{"formula": "NbNi8", "space_group": "I4/mmm", "property": "magnetic ground state among collinear orders", "method": {"name": "r²SCAN", "program": "dft", "known_error": "On metals of V to Ni other than oxides and halides in our tests, it told rightly whether a magnet has a net moment or is an antiferromagnet in 82 of 96, made strong magnets' net moments 14% too large on average, and gave moments to 13 of 22 that have no magnetic order. Its competing phases and elements may have used any of our builds. Put on one zero, their energies agreed within 0.13 meV per atom in nine of ten, but about one magnetic run in fifty ended in another state."}, "notes": ["The moments are spins alone, and a site's is that within a sphere whose radius is about 0.4 of its atom's shortest bond.", "A label such as Ni1 counts that element's sites, in the structure's order.", "Moments that are too large can reverse the polarisation's sign, as they do in iron.", "In our tests r²SCAN made most magnetic metals' net moments too large, a few by over half. A weak moment can be several times too large, and even a large one may not be real."], "caution": "Some of these results are doubtful; see the notes after them.", "values": {"magnetic_order": "ferromagnetic", "kind_of_order_is_decided_in_this_method": true, "net_moment_μB_per_formula_unit": 2.46, "magnetisation_T": 0.29, "site_moments_μB": {"Nb": -0.12, "Ni1": 0.29, "Ni2": 0.44}, "spin_polarisation_at_fermi_level_percent": -68, "list_of_orders": [{"order": "parallel spins", "energy_meV_per_magnetic_atom": 0}, {"order": "spins opposed in none of the Ni2–Ni2 pairs at 2.46 Å and all at 3.59 Å (0.3 μB on only half of the Ni)", "energy_meV_per_magnetic_atom": 12.6}, {"order": "spins opposed in all of the Ni2–Ni2 pairs at 2.46 Å (0.2 μB on only 1/4 of the Ni)", "energy_meV_per_magnetic_atom": 12.7}, {"order": "spins opposed in all of the Ni2–Ni2 pairs at 2.46 Å and half at 3.59 Å (0.2 μB on only 3/4 of the Ni)", "energy_meV_per_magnetic_atom": 12.9}]}, "structure": {"cell": {"a": 7.533, "c": 3.542}, "sites": [["Nb", "2a", 0, 0, 0], ["Ni", "8h", 0.3301, 0.3301, 0], ["Ni", "8i", 0.337, 0, 0]], "relaxed_in": "r²SCAN", "starting_structure": "a calculated one from the Alexandria database"}, "ground_state": {"method": "r²SCAN", "program": "dft", "energy_above_hull_meV_per_atom": 29}, "notes_on_the_results": {"notes": ["By their coarse meshes of k-points, the list's energies can be several meV off.", "The polarisation is averaged over about 0.1 eV, and is negative since it favours the minority spin.", "DFT often gives a metal weak moments that the real one lacks, so this one's may not be real.", "This is the lowest state found from 11 collinear starts. The list's distances and energies, per Ni, are from rougher runs with fewer k-points, on the structure relaxed from parallel spins. With the two compared states relaxed and with the full k-points, the best other state (spins opposed in all of the pairs at 2.46 Å) lies 11.9 meV per Ni higher. The list leaves out the state without moments, which lies at +13.5."]}}